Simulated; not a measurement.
{"formula": "KTcH2Br8", "space_group": "P-1", "property": "altermagnetism and spin splitting", "method": {"name": "r²SCAN+rVV10", "program": "dft", "known_error": "Its classing of a given order agreed with a second analysis for all 137 antiferromagnets in our tests, so it is as sure as the calculated order and structure."}, "notes": ["The remaining notes are on the crystal's structure and ground state.", "Without a U, the gap in r²SCAN+rVV10 of a compound with moments on an open d shell can be several times too narrow.", "r²SCAN+rVV10 can choose the wrong magnetic order, or give one to a crystal that really has none."], "values": {"is_altermagnet": false, "largest_spin_moment_within_a_sphere_μB": 2.03}, "structure": {"cell": {"a": 6.318, "b": 7.588, "c": 7.934, "alpha": 70.36, "beta": 85.97, "gamma": 86.06}, "sites": [["K", "1a", 0, 0, 0], ["Tc", "1g", 0, 0.5, 0.5], ["H", "2i", 0.3158, 0.306, 0.1574], ["Br", "2i", 0.1306, 0.5578, 0.1786], ["Br", "2i", 0.1517, 0.1721, 0.5789], ["Br", "2i", 0.3398, 0.6097, 0.563], ["Br", "2i", 0.422, 0.1348, 0.1409]], "relaxed_in": "r²SCAN+rVV10", "starting_structure": "a calculated one from the Alexandria database"}, "ground_state": {"method": "r²SCAN+rVV10", "program": "dft", "energy_above_hull_meV_per_atom": 68, "magnetic_order": "antiferromagnetic"}, "notes_on_the_results": {"notes": ["In the calculated order, spins are parallel out to 6.32 Å, and opposed in all of the Tc–Tc pairs at 7.59 Å and in none at 7.93 Å. The real crystal's pattern can be another.", "It isn't an altermagnet, since a translation takes one spin's atoms to the other's, which makes the two spins' bands the same at every k-point. None of the orders that were searched is one."]}}